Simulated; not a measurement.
{"formula": "Dy2O3", "space_group": "Ia-3", "property": "point defect", "of": {"defect": "interstitial Cr"}, "method": {"name": "HSE06 supercell at one k-point, with the atoms relaxed from where r²SCAN left them after a search in PBEsol, and corrected for its size, with r²SCAN's changes of energy in a larger supercell of 160 atoms", "program": "VASP 6.6.1, with our DFT code for the band gap and the permittivities, and pydefect 0.10.1 for the correction", "known_error": "Twelve levels of V to Ni in five semiconductors, none an oxide or halide, lay 0.2 eV too near the valence band on average and up to 0.75; those tests had no larger supercell and no relaxation in the hybrid. This method failed a later check on impurities of many sorts, though it would have passed without the cases in Ge. It missed 11 of 52 measured levels, and we allowed at most a fifth. With each missed one put at a band edge, it was off by 17% of the gap on average, and a guess of mid-gap by 24%. That leaves out 54 more, which it hadn't settled or hadn't been run for. Of the 33 in hosts other than Ge it missed 2, and was off by 9%, against that guess's 24%."}, "notes": ["Only its likeliest places were calculated, so a lower one may have been missed. Only the nearest neighbours are listed, so longer bonds may be left out.", "The remaining notes are on the crystal's structure and ground state.", "Dy is calculated as trivalent, with its 4f electrons held in the core, so their moment and levels are left out. Its PAW file is pslibrary's, regenerated with an added f projector that was set by agreement with VASP.", "The gap in r²SCAN is usually too narrow, but the 4f levels that are left out, above all Pr's and Tb's, can really lie inside a wide gap, and make the real one narrower still."], "caution": "Some of these results are doubtful; see the notes after them.", "structure": {"cell": {"a": 10.598}, "sites": [["Dy", "8a", 0, 0, 0], ["Dy", "24d", 0.2825, 0, 0.25], ["O", "48e", 0.0986, 0.141, 0.6295]], "relaxed_in": "r²SCAN", "starting_structure": "a calculated one from the Materials Project"}, "values": {"host_band_gap_eV": 5.48, "stable_charges": [4, 3, 2, 1, 0], "further_charges_may_be_stable": true, "transition_levels": [{"charges": "+4/+3", "above_valence_band_eV": 0.34, "below_conduction_band_eV": 5.14}, {"charges": "+3/+2", "above_valence_band_eV": 3.01, "below_conduction_band_eV": 2.47}, {"charges": "+2/+1", "above_valence_band_eV": 4.27, "below_conduction_band_eV": 1.22}, {"charges": "+1/0", "above_valence_band_eV": 4.71, "below_conduction_band_eV": 0.78}], "capture_of_a_carrier": {"charge_before": 2, "captures": "hole", "zero_phonon_line_eV": 3.01, "relaxation_energy_eV": 1.81, "mean_phonon_energy_meV": 48, "huang_rhys_factor": 37.5, "classical_barrier_to_nonradiative_capture_eV": 0.2, "emission_peak_if_radiative_eV": 1.2, "emission_width_at_300_K_eV": 0.81}}, "ground_state": {"method": "r²SCAN", "program": "our DFT code", "energy_above_hull_meV_per_atom": 0, "magnetic_order_without_4f_moments": "none"}, "notes_on_the_results": {"notes": ["Charges from +6 to 0 were calculated, in a supercell of 80 atoms whose images lie 10.6 Å apart. There, at one mean-value k-point, away from Γ, VASP relaxed 44 defect structures with PBEsol, and then, with r²SCAN, the best at each charge that the defect held. A relaxation stops, often at its first step in the second functional, once it is predicted to gain under 4 meV more in the first or 8 meV in the second, and that gain is counted. One that runs out of steps may have up to 50 meV left. The size correction (after Kumagai and Oba) uses a static permittivity of 12.8.", "VASP then relaxed the perfect cell and seven of the defect's structures in HSE06, on the same lattice. The perfect cell's atoms moved by up to 0.01 Å, which gained 0.01 eV, and the defect's structures were given the same moves beforehand. The valence-band top is the perfect cell's highest level, moved by r²SCAN's step from its k-point to the true top, and the gap of 5.5 eV is HSE06's by our DFT code. The 4f electrons of Dy are held in the core, so any band edge, level or trapping that they would bring is left out.", "With r²SCAN, VASP also relaxed the states that are stable or nearly so in a larger supercell, of 160 atoms whose images lie 15.0 Å apart, and corrected them likewise. That changed their energies by +0.08 eV at +5, +0.05 eV at +4, +0.07 eV at +3, +0.03 eV at +2, 0.00 eV at +1 and −0.01 eV at 0. HSE06 wasn't run in that cell, and its energies at those charges are given the same changes.", "As the Fermi level rises through the gap, the defect's charge goes from +4 to +3, then +2, then +1, then 0. (+4/+3) lies 0.34 eV above the valence-band top and 5.14 eV below the conduction-band bottom. (+3/+2) lies 3.01 eV above the valence-band top and 2.47 eV below the conduction-band bottom. (+2/+1) lies 4.27 eV above the valence-band top and 1.22 eV below the conduction-band bottom. (+1/0) lies 4.71 eV above the valence-band top and 0.78 eV below the conduction-band bottom. No negative state was found to be stable in the gap.", "Counting from the valence-band top, the study from r²SCAN's energies, in the same gap, has (+4/+3) at 0.72 eV; (+3/+2) at 3.15 eV; (+2/+1) at 3.95 eV; (+1/0) at 4.67 eV.", "At a charge of +4, with two unpaired electrons and 91% of the atoms' spin on one Cr, it has 4 O at 1.80 Å. At a charge of +3, with three unpaired electrons and 98% of the atoms' spin on one Cr, it has 6 O at 2.04 Å. At a charge of +2, with four unpaired electrons and 93% of the atoms' spin on one Cr, it has 6 O at 2.07 to 2.40 Å. At a charge of +1, with one unpaired electron and 92% of the atoms' spin on one Cr, it has 6 O at 2.21 Å. At a charge of 0, with four unpaired electrons and 85% of the atoms' spin on one Cr, it has 3 O at 1.97 to 2.04 Å.", "The defect's own relaxation in HSE06 gained 0.10 eV at +6, 0.06 eV at +5, 0.03 eV at +4, 0.01 eV at +3, 0.01 eV at +2, 0.02 eV at +1 and 0.04 eV at 0.", "At a charge of +2 the defect can capture a hole from the valence-band top, which frees 3.01 eV. The atoms then move, by 3.6 amu^½ Å in mass-weighted distance, and give 1.81 eV to phonons, so the emission peaks at 1.20 eV. Of that relaxation, 0.43 eV is the correction for the cell's size, mostly for the ions' polarisation beyond it. The motion and its forces are only those within the cell. By the forces that set off that motion, the phonons' mean energy is 48 meV, and so the Huang–Rhys factor is 38. That makes the band 0.70 eV wide at half its height in the cold, and 0.81 eV at 300 K. The two states' parabolas cross 0.20 eV up, which is the classical barrier to capture without light. Any error in HSE06's gap passes into these energies. Stiff modes rule the phonons' mean energy, so the Huang–Rhys factor is a lower bound. This isn't the light of a transition within Cr's own d or f shells, which wasn't calculated. In our one test, HSE06 put the emission of C in GaN 0.6 eV too low.", "At a charge of +4 and +2 at least one starting structure didn't settle, or rearranged the whole cell, and is left out. Where Cr has a partly filled d or f shell, its levels are less sure, since its starting structures and spins come from semilocal functionals, and a hybrid too can misplace such a shell. No run was made at a negative charge, since the search stops where PBEsol shows no level of the defect's own for more electrons, so such a state isn't ruled out.", "In r²SCAN another spin lay about as low at a charge of 0. The hybrid may not have been run with that spin, so such a charge may be more stable than it seems here.", "HSE06 often makes so wide a gap too narrow, by a few tenths of an eV or, in the widest, by over 2 eV, so levels may lie further from one edge or both than is given, and one just inside the true gap may be missed.", "The functionals r²SCAN, HSE06 and DD-RSH-CAM agree that this defect can turn positive (a donor level), but not on its charges: in r²SCAN and HSE06 it is stable at a charge of +4, +3, +2, +1 and 0; in DD-RSH-CAM at +4, +3, +2 and 0. A level counts here however deep it is, and needn't dope the crystal. Further charges may be stable in each. Of the levels that can be compared, (+4/+3) differs most: r²SCAN, HSE06 and DD-RSH-CAM put it 13%, 6% and 11% of the way up their gaps, and differ by 7% of the gap. These results aren't independent: each hybrid starts from r²SCAN's structures and spins and tries no other charge, and r²SCAN takes HSE06's band edges.", "Across a series of dopants between the atoms in this crystal, r²SCAN, HSE06 and DD-RSH-CAM mostly agree on the trend of the levels that all three give as values. Among 8 dopants, 32 pairs of those levels have the same charges and lie at least 5% of the gap apart in some functional, and all three put 27 of these pairs in the same order. That leaves out any level that one of them doesn't settle, on which they may agree less. On whether a dopant can turn positive, negative, both or neither anywhere in the gap, they agree for 7 of the 7 whose stable charges all three give.", "The remaining notes are on the crystal's structure and ground state.", "Only estimates put some other structures of this formula higher, so one may still be lower. They rest partly on a stored DFT result in VASP's r²SCAN+rVV10, shifted by a fit to the scale of our DFT code's r²SCAN, and partly on a structure that a learned potential relaxed, and DFT didn't."]}, "run_times": {"this_property": ["Our DFT code, r²SCAN single point (40 atoms, 3×3×3 k-mesh): 10 s on 4 vCPUs (AMD EPYC).", "Our DFT code, HSE06 single point with band energies (40 atoms, 2×2×2 k-mesh, bands at 2 k-points): 2.6 min on 16 vCPUs (AMD EPYC).", "Our DFT code, r²SCAN single point with band energies (40 atoms, 32 k-points, bands at 4 k-points): 18 s on 4 vCPUs (AMD EPYC).", "Our DFT code, r²SCAN DFPT Γ-point phonons, permittivity and Born charges with their ground state (40 atoms, 3×3×3 k-mesh): 9.3 min on 16 vCPUs (AMD EPYC).", "pydefect, finite-size charge corrections, 57 runs: 2 to 4 s each on 4 vCPUs, summing to 2.4 min.", "Its runs, timed or not, include those on the perfect crystal, and the semilocal search for the defect's structures."]}}